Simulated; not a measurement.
{"formula": "NaAgCaF4", "space_group": "Imma", "property": "relaxed structure and formation energy", "method": {"name": "r²SCAN", "program": "dft", "known_error": "On oxides and halides in our tests, it missed measured formation enthalpies by 0.07 eV per atom and volumes by 1% on average. Its competing phases and elements may have used any of our builds. Put on one zero, their energies agreed within 0.13 meV per atom in nine of ten, but about one magnetic run in fifty ended in another state."}, "notes": ["The hull is built from a list of measured and predicted phases of these elements, in the same method. Most of those were relaxed by a learned potential and then loosely by DFT, which in a few left the potential's cell as it was.", "In our tests the cohesive energies of 22 transition metals missed by 0.4 eV per atom on average, and a compound carries its elements' errors in proportion.", "A label such as F1 counts that element's sites, in the structure's order.", "The formation energy is relative to bcc Na, fcc Ag, fcc Ca and F₂ molecules.", "Our list of phases has no other structure of this formula, so none was compared.", "r²SCAN puts Cu's and Ag's filled d levels too high, so such a compound's gap is typically 1 to 2 eV too narrow, and can close."], "values": {"formation_energy_eV_per_atom": -2.907, "energy_above_hull_meV_per_atom": 87, "cohesive_energy_eV_per_atom": 4.27, "band_gap_eV": 2.97, "gap_is_direct": true, "least_direct_gap_eV": 2.97, "density_g_per_cm3": 3.7, "volume_Å3_per_atom": 15.85, "magnetic_order": "none", "dimensions_of_bonding": 3, "is_polar": false, "nearest_neighbours_Å": {"Ca–F": 2.22, "Na–F": 2.25, "Ag–F": 2.28}, "neighbours": {"Na": "6 F (4 at 2.25 and 2 at 2.36 Å) [NaF₆ octahedron, angles 81 to 99°]", "Ag": "4 F (2 at 2.28 and 2 at 2.40 Å) [AgF₄ tetrahedron, angles 98 to 122°]", "Ca": "6 F (2 at 2.22 and 4 at 2.27 Å) [CaF₆ octahedron, angles 77 to 103°]", "F1": "1 Ca at 2.22 Å, 2 Na at 2.25 Å and 1 Ag at 2.28 Å", "F2": "2 Ca at 2.27 Å, 1 Na at 2.36 Å and 1 Ag at 2.40 Å"}, "shortest_distances_of_other_pairs_Å": {"Na–Na": 3.24, "Na–Ca": 3.4, "Ca–Ca": 3.55, "Ag–Ag": 3.71, "Ag–Ca": 3.76}, "lowest_mixture_of_other_formulas": [{"formula": "NaAgF2", "space_group": "P6_3/mmc", "share_of_atoms": 0.571, "formation_energy_eV_per_atom": -2.056, "structure_is_by_analogy": true}, {"formula": "CaF2", "space_group": "Fm-3m", "share_of_atoms": 0.429, "formation_energy_eV_per_atom": -4.245, "structure_is_from": "the Materials Project"}], "energy_above_that_mixture_meV_per_atom": 87}, "structure": {"cell": {"a": 6.472, "b": 7.109, "c": 9.644}, "sites": [["Na", "4c", 0.25, 0.25, 0.25], ["Ag", "4e", 0, 0.25, 0.6561], ["Ca", "4a", 0, 0, 0], ["F", "8h", 0, 0.0309, 0.2293], ["F", "8i", 0.2189, 0.25, 0.0065]], "relaxed_in": "r²SCAN", "before_relaxation": {"source": "a calculated one from the Alexandria database", "space_group": "Imma", "cell": {"a": 6.701, "b": 7.15, "c": 9.819}, "sites": [["Na", "4c", 0.25, 0.25, 0.25], ["Ag", "4e", 0, 0.25, 0.6493], ["Ca", "4a", 0, 0, 0], ["F", "8h", 0, 0.0293, 0.2281], ["F", "8i", 0.2154, 0.25, 0.0064]]}}, "notes_on_the_results": {"notes": ["DFT reaches this structure both by itself and after a learned potential has taken the relaxation's first steps. No distortion of lower symmetry was looked for, except any that an order of spins or orbitals brings, so the crystal may be unstable against one.", "Through its 6 F, Na shares edges with 2 Na and 4 Ca, and corners with 6 Ag. Through its 4 F, Ag shares corners with 6 Na and 6 Ca. Through its 6 F, Ca shares edges with 4 Na and 2 Ca, and corners with 6 Ag.", "No moments survive from a start with parallel spins.", "The band gap is direct, at Γ."]}, "run_times": {"relaxation_and_ground_state": ["The learned potential PET-MAD, first guess at the structure, which DFT may not use (14 atoms): 19 s on 4 vCPUs (AMD EPYC).", "r²SCAN single point, 3 runs (14 atoms): from 7 s (48 k-points, spin-polarised) to 8 s (192 k-points) on 4 vCPUs (AMD EPYC), summing to 23 s.", "r²SCAN relaxation, 2 runs (14 atoms): 5 s (3×3×3 k-mesh, 5 steps) and 8 s (48 k-points, 6 steps) on 4 vCPUs (AMD EPYC).", "r²SCAN single point with band energies (14 atoms, 48 k-points, bands at 71 k-points): 26 s on 16 vCPUs (Intel Xeon).", "r²SCAN single point with band energies (14 atoms, 48 k-points, bands at 4 k-points): 5 s on 4 vCPUs (AMD EPYC).", "Together these used 11 vCPU-minutes."]}}